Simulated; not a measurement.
{"formula": "Sr8N4F3", "space_group": "C2/m", "property": "magnetic ground state among collinear orders", "method": {"name": "r²SCAN", "program": "dft", "known_error": "On insulators without a U in our tests, it told rightly whether a magnet has a net moment or is an antiferromagnet in 124 of 135, missed measured ordered moments by 0.4 μB on average, and gave an order to 9 of 22 that really have none. Its competing phases and elements may have used any of our builds. Put on one zero, their energies agreed within 0.13 meV per atom in nine of ten, but about one magnetic run in fifty ended in another state."}, "notes": ["The moments are spins alone, and a site's is that within a sphere whose radius is about 0.4 of its atom's shortest bond.", "A label such as Sr1 counts that element's sites, in the structure's order."], "caution": "Some of these results are doubtful; see the notes after them.", "values": {"magnetic_order": "antiferromagnetic", "kind_of_order_is_decided_in_this_method": true, "net_moment_μB_per_formula_unit": 0.0, "site_moments_μB": {"Sr1": [0.01, -0.01], "Sr3": [0.01, -0.01], "Sr4": [0.01, -0.01], "N2": [0.01, -0.01], "N3": [0.03, -0.03, 0.0]}, "list_of_orders": [{"order": "the ground state's order", "energy_meV_per_magnetic_atom": -11.5}, {"order": "an opposed order", "energy_meV_per_magnetic_atom": -9.9}, {"order": "spins opposed in none of the N1–Sr1 pairs at 2.56 Å, all of the N1–Sr4 pairs at 2.59 Å, all of the Sr3–Sr3 pairs at 5.06 Å, all of the Sr4–Sr4 pairs at 5.23 Å and all of the Sr1–Sr1 pairs at 5.31 Å", "energy_meV_per_magnetic_atom": -7.6}, {"order": "parallel spins", "energy_meV_per_magnetic_atom": 0}]}, "structure": {"cell": {"a": 10.597, "b": 10.842, "c": 7.515, "beta": 134.79}, "sites": [["Sr", "4g", 0, 0.236, 0], ["Sr", "4h", 0, 0.2381, 0.5], ["Sr", "4i", 0.2221, 0, 0.4681], ["Sr", "4i", 0.2397, 0, 0.9905], ["N", "2a", 0, 0, 0], ["N", "2c", 0, 0, 0.5], ["N", "4e", 0.25, 0.25, 0], ["F", "2d", 0, 0.5, 0.5], ["F", "4f", 0.25, 0.25, 0.5]], "relaxed_in": "r²SCAN", "starting_structure": "a calculated one from the Alexandria database"}, "ground_state": {"method": "r²SCAN", "program": "dft", "energy_above_hull_meV_per_atom": 83}, "notes_on_the_results": {"notes": ["By their coarse meshes of k-points, the list's energies can be several meV off.", "Spins are opposed in half of the N3–N3 pairs at 7.52 Å and in half at 7.58 Å. Each spin is spread over several atoms or lies between them. The spin density's absolute value adds up to 0.93 μB per formula unit, and the moments within atomic spheres, without their signs, to 0.13. The state that counts as parallel spins has a net moment of 1.00 μB per formula unit.", "This is the lowest state found from 17 collinear starts. The list's distances and energies, per magnetic atom, are from rougher runs with fewer k-points, on the structure relaxed from parallel spins. With the full k-points, and relaxed only where that promised a gain, this state lies 10.4 meV per magnetic atom below parallel spins. Relaxing this order promised next to no gain, so its structure is the one to which the parallel start relaxed. Most of the moment lies outside the spheres of the atoms that count as magnetic, so these energies aren't couplings between those atoms' spins. The list leaves out the starts that lost their opposed spins, or that were compared only on other k-points, and some higher states. In the list, the state at 0 is a metal. The atoms that count as magnetic here are 1/4 of the N."]}}